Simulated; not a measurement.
{"formula": "MgAl2O4", "space_group": "Cmcm", "property": "point defect", "of": {"defect": "Cl on O's site", "site": ["O", "4c", 0, 0.4518, 0.25]}, "method": {"name": "r²SCAN supercell at one k-point, searched from several starting structures in PBEsol, corrected for its size, and set against HSE06's band edges", "program": "VASP 6.6.1, with our DFT code for the band edges and the permittivity, and pydefect 0.10.1 for the correction", "known_error": "Twenty donors' levels were 0.15 eV from measured ones on average, but the seven deeper than 0.1 eV were 0.4 off and the worst 1.4; formation energies were 0.5 eV off for Schottky and Frenkel pairs, nearly all in halides, and a like calculation of neutral oxygen vacancies was 0.8 eV off."}, "notes": ["The remaining notes are on the crystal's structure and ground state.", "The gap in r²SCAN is typically 20 to 30% too narrow, by our tests."], "caution": "Some of these results are doubtful; see the notes after them.", "structure": {"cell": {"a": 2.775, "b": 9.17, "c": 9.372}, "sites": [["Mg", "4c", 0, 0.1113, 0.25], ["Al", "8f", 0, 0.3656, 0.0731], ["O", "4a", 0, 0, 0], ["O", "4c", 0, 0.4518, 0.25], ["O", "8f", 0, 0.2699, 0.6101]], "relaxed_in": "r²SCAN", "starting_structure": "a calculated one from the Open Quantum Materials Database"}, "values": {"host_band_gap_eV": 7.12, "stable_charges": [1, 0], "further_charges_may_be_stable": true, "transition_levels": [{"charges": "+1/0", "above_valence_band_eV": null, "below_conduction_band_eV": null}], "formation_energy_with_fermi_level_at_valence_band_top_eV": {"+1": -0.87, "0": null, "-1": 13.91}, "formation_energy_with_fermi_level_in_mid_gap_eV": 2.69, "growth_for_these_energies": {"favours_the_defect": "most", "chemical_potentials_from_elements_at_0_K_eV": {"Cl": -3.03, "O": -5.51}, "in_equilibrium_with": ["the phases into which the crystal would decompose, in its place", "elemental Al", "solid Mg₃Al₁₄O₂₄ from the Materials Project", "solid MgCl₂ from the Materials Project"]}}, "ground_state": {"method": "r²SCAN", "program": "our DFT code", "energy_above_hull_meV_per_atom": 97, "magnetic_order": "none"}, "notes_on_the_results": {"notes": ["Charges from +1 to −1 were calculated, in a supercell of 112 atoms whose images lie 10.7 Å apart. There, at one mean-value k-point, away from Γ, VASP relaxed eleven defect structures with PBEsol, and then, with r²SCAN, the best at each charge that the defect held. A relaxation stops, often at its first step in the second functional, once it is predicted to gain under 4 meV more in the first or 8 meV in the second, and that gain is counted. One that runs out of steps may have up to 50 meV left. The size correction (after Kumagai and Oba) uses a static permittivity of 11.5 to 18.4 by axis. Of three sites it is on the one that is lowest at a charge of +1, by 0.44 and 0.94 eV in PBEsol. Its other charges were started only there, and on another site its levels may differ.", "Aligned by the mean electrostatic potential, HSE06's valence-band top lies 0.93 eV below r²SCAN's, and its conduction-band bottom 0.04 eV above r²SCAN's, whose gap is 6.15 eV with the supercell's settings. Unless it is said below, a deep level stays put while those edges move, so its depth changes by that edge's shift.", "The level (+1/0) isn't settled: at a charge of 0, the search for a trapped electron found only one that has at most a quarter of its orbital on any one atom, and whose depth this method can't give. It isn't known whether the defect can turn negative.", "At a charge of +1, it has 2 Al at 2.17 Å and 2 Mg at 2.28 Å, where O had 2 Al at 1.84 Å and 2 Mg at 2.02 Å.", "At a charge of −1 it or the atoms near it can rearrange, but the best such structure that was found misses being stable by 0.57 eV where it comes nearest: it has 2 Al at 2.16 to 2.28 Å and 2 Mg at 2.27 Å, where O had 2 Al at 1.84 Å and 2 Mg at 2.02 Å.", "These energies put the crystal 55 meV per atom above its competing phases of other formulas, so it is taken as level with them, which narrows the chemical potentials' range or fixes them.", "At a charge of −1 the extra electrons spread widely from each of the search's usual starting structures that settled in PBEsol, whose conduction band lies too low. So four distorted starting structures were relaxed again at a k-point where that band lies 0.90 eV higher. The lowest structure that kept those electrons localised was relaxed in r²SCAN at the usual k-point, and kept them there too.", "These further numbers aren't settled. At a charge of 0 the search for a trapped electron found one that is bound by 0.29 eV, but only 22% of it lies on its leading atom. The distortion that traps the electron costs 2.78 eV, so that its light would peak at 4.05 eV.", "These numbers aren't settled, and are only for information. With the Fermi level at the valence-band top, the formation energy came out at 6.22 eV or less at a charge of 0. A bound isn't a run's energy, but that of the next charge with a weakly bound carrier added.", "Cl₂ and O₂ are taken as no richer than at 1000 K and 1 bar, and all else is at 0 K. With the Fermi level less than 0.87 eV above the valence-band top its energy is below zero, so it would form until it had pushed the Fermi level back. No growth is in equilibrium with so unstable a crystal. Its own atoms' chemical potentials are on average 0.06 eV higher than those that are used, and one element's may be several times that, which would shift the formation energies, but not the levels.", "Only the nearest neighbours are listed, so longer bonds may be left out. HSE06 often makes so wide a gap too narrow, by a few tenths of an eV or, in the widest, by over 2 eV, so levels may lie further from one edge or both than is given, and one just inside the true gap may be missed. The edges' error also passes into the formation energies of charged states, and of those with a shallow or localised carrier.", "The remaining notes are on the crystal's structure and ground state.", "The crystal lies 97 meV per atom above another structure of this formula, a measured one (COD 9005807) in space group Fd-3m."]}, "run_times": {"this_property": ["Our DFT code, r²SCAN single point (14 atoms, 80 k-points): 6 s on 4 vCPUs (AMD EPYC).", "Our DFT code, HSE06 single point with band energies (14 atoms, 40 k-points, bands at 3 k-points): 22 s on 16 vCPUs (AMD EPYC).", "Our DFT code, r²SCAN single point with band energies (14 atoms, 225 k-points, bands at 4 k-points): 14 s on 4 vCPUs (Intel Xeon).", "Our DFT code, r²SCAN DFPT Γ-point phonons, permittivity and Born charges with their ground state (14 atoms, 80 k-points, further k-points of its own for the field's response): 14 s on 16 vCPUs (AMD EPYC).", "pydefect, finite-size charge corrections, 14 runs: 2 s each on 4 vCPUs (Intel Xeon), summing to 28 s.", "Its runs, timed or not, include those on the perfect crystal, and any on an element, but not those behind its hull of competing phases."]}}